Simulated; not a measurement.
{"formula": "Cs2Te4O9", "space_group": "I-42d", "property": "relaxed structure and formation energy", "method": {"name": "r²SCAN", "program": "our DFT code", "known_error": "On oxides and halides in our tests, it missed measured formation enthalpies by 0.07 eV per atom and volumes by 1% on average. Its competing phases and elements may have used any of our builds. Put on one zero, their energies agreed within 0.13 meV per atom in nine of ten, but about one magnetic run in fifty ended in another state."}, "notes": ["A learned potential took the relaxation's first steps, and DFT finished it. No distortion of lower symmetry was looked for, except any that an order of spins or orbitals brings, so the crystal may be unstable against one.", "The values with spin–orbit coupling rest on a further run, with no atom moved. All the others leave it out. In our tests on six compounds, our DFT code and VASP differed by 0.01 eV per atom on average in the coupling's effect on the formation energy.", "The hull is built from a list of measured and predicted phases of these elements, in the same method. Most of those were relaxed by a learned potential and then loosely by DFT, which in a few left the potential's cell as it was.", "A label such as Cs1 counts that element's sites, in the structure's order.", "The formation energy is relative to bcc Cs, trigonal Te and O₂ molecules.", "Our list of phases has no other structure of this formula, so none was compared.", "The gap in r²SCAN is typically 20 to 30% too narrow, by our tests."], "values": {"formation_energy_eV_per_atom": -1.327, "energy_above_hull_meV_per_atom": 0, "cohesive_energy_eV_per_atom": 3.73, "band_gap_eV": 3.06, "gap_is_direct": true, "least_direct_gap_eV": 3.06, "density_g_per_cm3": 5.08, "volume_Å3_per_atom": 20.04, "magnetic_order": "none", "formation_energy_with_spin_orbit_eV_per_atom": -1.312, "band_gap_with_spin_orbit_eV": 3.01, "least_direct_gap_with_spin_orbit_eV": 3.01, "dimensions_of_bonding": 3, "is_polar": false, "nearest_neighbours_Å": {"Te–O": 1.84, "Cs–O": 3.14}, "neighbours": {"Cs1": "9 O (7 at 3.14 to 3.23 and 2 at 3.63 Å) and 4 Te (2 at 4.21 and 2 at 4.23 Å) [6 more Te at 4.36 to 4.47 Å]", "Cs2": "12 O at 3.27 to 3.82 Å", "Te1": "4 O (3 at 1.84 to 1.98 and 1 at 2.39 Å) [TeO₃ trigonal pyramid]", "Te2": "4 O (3 at 1.86 to 2.02 and 1 at 2.29 Å) and 1 Cs at 4.23 Å", "O1": "2 Te at 1.98 Å (143° apart) and 3 Cs (1 at 3.14 and 2 at 3.63 Å)", "O2": "1 Te at 1.84 Å and 3 Cs (1 at 3.23, 1 at 3.49 and 1 at 3.82 Å)", "O3": "2 Te at 1.96 and 2.02 Å (125° apart) and 2 Cs at 3.19 and 3.33 Å", "O4": "2 Te at 1.87 and 2.29 Å (124° apart) and 2 Cs at 3.27 and 3.63 Å", "O5": "2 Te at 1.86 and 2.39 Å (133° apart) and 2 Cs at 3.14 and 3.76 Å"}, "shortest_distances_of_other_pairs_Å": {"Cs–Te": 4.15}, "lowest_mixture_of_other_formulas": [{"formula": "Cs2Te2O5", "space_group": "Pbca", "share_of_atoms": 0.6, "formation_energy_eV_per_atom": -1.461, "structure_is_from": "the Materials Project"}, {"formula": "TeO2", "space_group": "P4_32_12", "share_of_atoms": 0.4, "formation_energy_eV_per_atom": -1.056, "structure_is_from": "the Materials Project"}], "energy_above_that_mixture_meV_per_atom": -28}, "structure": {"cell": {"a": 10.8, "c": 20.615}, "sites": [["Cs", "8c", 0, 0, 0.2455], ["Cs", "8d", 0.2803, 0.25, 0.125], ["Te", "16e", 0.1108, 0.1341, 0.4283], ["Te", "16e", 0.1212, 0.1247, 0.9381], ["O", "8c", 0, 0, 0.398], ["O", "16e", 0.0039, 0.7015, 0.7661], ["O", "16e", 0.0544, 0.2147, 0.3482], ["O", "16e", 0.0658, 0.1714, 0.0207], ["O", "16e", 0.1739, 0.7144, 0.0527]], "relaxed_in": "r²SCAN", "before_relaxation": {"source": "a calculated one from the Materials Project", "space_group": "I-42d", "cell": {"a": 10.963, "c": 20.907}, "sites": [["Cs", "8c", 0, 0, 0.2448], ["Cs", "8d", 0.2784, 0.25, 0.125], ["Te", "16e", 0.1083, 0.1357, 0.4285], ["Te", "16e", 0.1225, 0.1255, 0.9392], ["O", "8c", 0, 0, 0.3968], ["O", "16e", 0.008, 0.7031, 0.7666], ["O", "16e", 0.0541, 0.2148, 0.3475], ["O", "16e", 0.0676, 0.1715, 0.022], ["O", "16e", 0.174, 0.7127, 0.053]]}}, "notes_on_the_results": {"notes": ["Through its 4 O, Te1 shares corners with 3 Te (Te–O–Te 125 to 143°). Through its 4 O, Te2 shares corners with 4 Te (Te–O–Te 124 to 133°). That count leaves out Cs.", "The relaxed crystal is itself among the listed phases, one from the Materials Project, and the Materials Project or the COD lists a sample in its space group.", "No moments survive from a start with parallel spins.", "The band gap is direct, at Γ."]}, "run_times": {"relaxation_and_ground_state": ["The learned potential PET-MAD, first guess at the structure, which DFT may not use (60 atoms): 14 s on 4 vCPUs (Intel Xeon).", "Our DFT code, r²SCAN single point, 3 runs (60 atoms): from 60 s (9 k-points) to 1.7 min (16 k-points, spin-polarised) on 4 vCPUs (Intel Xeon), summing to 3.9 min.", "Our DFT code, r²SCAN relaxation (60 atoms, 16 k-points, 11 steps): 4.8 min on 4 vCPUs (Intel Xeon Platinum 8488C).", "Our DFT code, r²SCAN single point with band energies (60 atoms, 16 k-points, bands at 31 k-points): 78 s on 16 vCPUs (Intel Xeon).", "Our DFT code, r²SCAN single point with band energies (60 atoms, 16 k-points, bands at 3 k-points): 72 s on 4 vCPUs (Intel Xeon 6975P-C).", "Our DFT code, r²SCAN+SOC single point with band energies (60 atoms, 9 k-points, bands at 9 k-points): 98 s on 16 vCPUs (AMD EPYC).", "Together these used 87 vCPU-minutes."]}}